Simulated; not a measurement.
{"formula": "PdSbSe", "space_group": "P2_13", "property": "optical response and colour of a metal", "method": {"name": "r²SCAN", "program": "dft", "known_error": "In our tests on 21 metals, its reflectance near 633 nm missed the measured one by 4 percentage points in the median, but by 19 to 28 in copper, TiN and AuAl₂, and in an earlier test by 38 in VN."}, "notes": ["The spectrum is that of independent particles, without local fields or spin–orbit coupling. The free electrons' damping isn't calculated, but taken as 0.1 eV. The transitions between bands are smeared by 0.1 eV, and their lifetimes, which would smooth peaks and dips, are left out.", "A reflectance is a flat surface's at normal incidence, and the colour is that of its mirror reflection in daylight. They and ε are means over polarisations. The film is free-standing and has that mean ε, and the sunlight is AM1.5G. The sphere is far smaller than the wavelength, and a value for a range is a mean over photon energy. The dip is the lowest clear local minimum from 390 to 750 nm, and its place is only rough.", "The lowest plasmon is taken as the first energy at which ε₁ rises through zero with an ε₂ under 2, or under 5 if that zero is sharp. The strongest peak of energy loss can lie far higher."], "structure": {"cell": {"a": 6.389}, "sites": [["Pd", "4a", 0.2515, 0.2515, 0.2515], ["Sb", "4a", 0.6283, 0.6283, 0.6283], ["Se", "4a", 0.8675, 0.8675, 0.8675]], "relaxed_in": "r²SCAN", "starting_structure": "a measured one from the Crystallography Open Database"}, "values": {"unscreened_plasma_energy_of_free_electrons_eV": 2.91, "lowest_plasmon_eV": 6.22, "interband_onset_eV": null, "reflectance_percent": {"450 nm": 49, "550 nm": 45, "633 nm": 47, "650 nm": 49}, "permittivity_at_633_nm": {"ε1": 2.1, "ε2": 15}, "dip_in_reflectance": {"wavelength_nm": 480, "reflectance_percent": 43}, "interband_ε2": {"0.5 eV": 84, "0.75 eV": 39, "1 eV": 22, "1.25 eV": 20, "1.5 eV": 23, "2 eV": 15, "3 eV": 20, "5 eV": 6.3}, "colour_CIELAB": {"L*": 73, "a*": 3, "b*": -4, "C*": 5}, "sunlight_absorbed_by_an_opaque_piece_percent": 47, "daylight_through_a_10_nm_film_percent": 29, "absorption_of_a_small_sphere_in_water_um2_per_um3": {"400 to 700 nm": 13, "700 to 1350 nm": 6.1}, "mean_interband_ε2_from_800_to_2500_nm": 33}, "ground_state": {"method": "r²SCAN", "program": "dft", "energy_above_hull_meV_per_atom": 0, "magnetic_order": "none"}, "notes_on_the_results": {"notes": ["The mean ε₁ first rises through zero at 0.30 eV, but with an ε₂ of 78 that is too damped to count as a plasmon. The lowest zero that is sharp, or has little loss, is the plasmon at 6.22 eV.", "Up to 8 eV, the mean ε₂ of the transitions between bands has local peaks of 84 at 0.5 eV, 21 at 2.9 eV and 5.7 at 6.6 eV. It is already over 1 at 0.3 eV, the lowest energy that is looked at, so no onset is given. A clear window, in which it stays under 1 just above the plasmon, is looked for only where the plasmon lies under 5 eV.", "Between 0.5 and 5 eV, a small sphere of it in water absorbs with its most prominent peak at 2.48 eV, where its cross-section for each volume is 14 μm² per μm³ and ε is 4.9 + 14i. By 5 eV that cross-section has risen further, to 77. The sphere's plasmon needs ε₁ near −3.5 and a small ε₂."]}, "run_times": {"this_property": ["r²SCAN single point with independent-particle optics (12 atoms, 250 k-points, 94 empty bands): 24 min on 4 vCPUs (AMD EPYC)."]}}